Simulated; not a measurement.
{"formula": "ScMn2B4", "space_group": "Immm", "property": "plasma frequency and Fermi velocity", "method": {"name": "r²SCAN", "program": "The DFT code and BoltzTraP2 26.3.1", "known_error": "In our tests on 28 metals, its plasma frequencies missed the measured ones by 13% in the median and were mostly too high, most of all in the magnets Fe and FeSn, at 1.7 and 2.6 times the measured."}, "notes": ["BoltzTraP2 interpolated the bands from 1800 irreducible k-points. The sums over the Fermi surface are at 300 K, without spin–orbit coupling. The plasma frequency is Drude's, unscreened. All electrons are taken to have one mean free path λ, which isn't calculated. Correlations that make electrons heavier are left out.", "These are the figures of the magnetic order that is given, and can change much with that order.", "The remaining notes are on the crystal's structure and ground state.", "r²SCAN can give a metal moments that are too large, or that the real one lacks, and can choose the wrong order."], "structure": {"cell": {"a": 3.037, "b": 3.257, "c": 12.985}, "sites": [["Sc", "2a", 0, 0, 0], ["Mn", "4j", 0.5, 0, 0.1882], ["B", "4i", 0, 0, 0.4272], ["B", "4j", 0.5, 0, 0.3555]], "relaxed_in": "r²SCAN", "starting_structure": "a calculated one from the Alexandria database"}, "values": {"plasma_frequency_eV": 2.96, "rms_fermi_velocity_1e5_m_per_s": 3.29, "resistivity_times_mean_free_path_1e-16_ohm_m2": 19.5, "lowest_plasma_frequency_eV": 1.72, "highest_plasma_frequency_eV": 3.98, "resistivity_times_mean_free_path_along_best_axis_1e-16_ohm_m2": 10.9, "resistivity_times_mean_free_path_along_worst_axis_1e-16_ohm_m2": 55.3}, "ground_state": {"method": "r²SCAN", "program": "dft", "energy_above_hull_meV_per_atom": 64, "magnetic_order": "antiferromagnetic"}, "notes_on_the_results": {"notes": ["The plasma frequency is 3.98 eV along a, 2.72 along b and 1.72 along c, with a root mean square of 2.96. On their own k-mesh, these sums have 0.28 states per eV and atom at the Fermi level.", "The resistivity times λ is 10.9 × 10⁻¹⁶ Ω m² along a, 22.7 along b and 55.3 along c, with a harmonic mean of 19.5."]}, "run_times": {"this_property": ["r²SCAN single point with band energies, 9 runs (14 atoms, 810 k-points, spin-polarised): from 18 s (bands at 112 k-points) to 37 s (bands at 693 k-points) on 16 vCPUs (AMD EPYC), summing to 4.4 min.", "BoltzTraP2, band interpolation and Boltzmann transport, 4 runs (14 atoms, 12 bands): from 5 s (112 irreducible k-points) to 27 s (1,800 irreducible k-points) on 4 vCPUs (AMD EPYC), summing to 46 s.", "Together these used 73 vCPU-minutes."]}}